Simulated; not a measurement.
{"step": "Ga–H → bare Ga + H on a nearby anion", "site": "a dangling bond on Ga, backed by three N", "place": "0.9 Å into the Al₀.₂₅Ga₀.₇₅N from interface 1, the Ga face, (0001), of Al₀.₂₅Ga₀.₇₅N under Al₂O₃", "stack": "Al₂O₃ on Al₀.₂₅Ga₀.₇₅N(0001)", "series": ["the step X–H → bare X + H on a nearby anion (X is the site's own atom), at the dangling bonds in a stack of Al₂O₃ on Al₀.₂₅Ga₀.₇₅N(0001)", "X–H → bare X + H on a nearby anion (X is the site's own atom), at the dangling bond that H159 leaves in a stack of Al₂O₃ on Al₀.₂₅Ga₀.₇₅N(0001), and in stacks of the same bonding, by the channel's share of Al"], "model": "The clean cell has 285 atoms and is 11.5 × 11.5 Å in the plane. It repeats 13 Å of Al₀.₂₅Ga₀.₇₅N and 11 Å of amorphous Al₂O₃, with no vacuum. The cell is a periodic stack of 13 Å of Al₀.₂₅Ga₀.₇₅N(0001), at GaN's r²SCAN lattice in the plane, and 11 Å of amorphous Al₂O₃, of about 3.2 g/cm³. The alloy's Al atoms lie at random, while its band edges are those of an ordered crystal. The channel's two faces have 12 N–Al, 10 Ga–O, 4 Al–O, 3 N–H and 1 Ga–H bonds. The film has just enough oxygen to close every shell. The learned potentials NEP89 and PET-MAD melted the film and cooled it over about 110 ps, with restraints that kept the faces' chosen bonds, the layers and a small dipole, and hindered its crystallising. It was chosen from several such quenches for a clean gap and a weak field in the channel, in r²SCAN, as Al₂O₃ on GaN(0001), whose elements were then changed. r²SCAN made and undid 24 defects in it, to let it settle, and relaxed its atoms and its period. A real interface has many local structures, and this is only one model. The disorder of so small a cell leaves a built-in field of about 0.6 V/nm in the film, in HSE06, which shifts its levels with depth. The Al₂O₃ has partly ordered, following the crystal, with its O in five planes, so it is no true glass, though its band edges are taken as the glass's.", "method": "Plane-wave PAW DFT in our DFT code, with waves that fade out about a cutoff of 510 eV and end at 561, the one k-point (¼, ¼, ¼) and 0.01 eV of Gaussian smearing. A model of springs sketched routes for this step, with its possible partners and the sides from which they meet. A learned potential followed those, and proposed 2 routes. The meta-GGA r²SCAN took a single point at each one's top, and relaxed the ends of each, with all atoms free in a fixed lattice. It ran a climbing-image nudged elastic band of five inner images on 2 of them, and the one with about the lowest top is given, with a preference for the named bonds and for low ends. The screened hybrid HSE06 then relaxed that route's ends and band again. The values in the double range-separated hybrid HISS are single points on HSE06's structures. The values in the GGA RPBE are single points on r²SCAN's structures. The periodic images of each stage's fitted dipole are removed by this study's own model of layered dielectrics. Every functional's start, top and end were solved with a search for lower electronic states. This is one step at one site of one model, and another mechanism can be lower. The energies have no vibrations, tunnelling or temperature.", "known_errors": "Against 10 measured activation energies of H₂'s reaction with dangling bonds and of the H's loss, with zero-point terms, HSE06 was 0.35 eV off on average (16% of their size). That missed our marks, but beat predicting no change between like cases. The others' mean misses were: HISS 0.36 eV (17%), r²SCAN 0.39 eV (18%). At the Si and Ge of a channel, its barriers counted from H₂ in the gas were on average 0.33 eV too low (21%), and its energies to free an H atom 0.48 eV too high (18%). Some of the measured barriers count from H₂ dissolved in the oxide, which could move that first error by 0.1 eV (6%) either way. Those are all in Si, SiGe, SiC or SiO₂, and no other material's, passivant's or step's energy was checked. In 162 cases drawn at random, a wider search from another seed found a top over 0.1 eV lower in r²SCAN for 11, by up to 1.05 eV (65% of its barrier). In 124 cases, VASP's r²SCAN barrier on the same structures differed by 0.01 eV on average (0.9%).", "conventions": "The reaction energy is the end's less the start's. Each is this route's own local minimum, with the reactants or the products side by side, and their lowest form can lie well under it. Atoms keep their numbers in the clean stack, but for added ones and the site's own H, which follow those, and z runs across the layers. Each near atom is given in one periodic image, so a bond may cross the cell's edge. An IAO charge is an atom's charge in our DFT code's intrinsic atomic orbitals.", "bonds_in_HSE06": {"broken": ["N135–Ga144"], "formed": ["N135–H286"]}, "barrier_eV": {"HSE06": 2.48, "HISS": 2.69, "r²SCAN": 2.37, "RPBE": 2.27}, "reverse_barrier_eV": {"HSE06": 0.77, "HISS": 0.84, "r²SCAN": 0.66, "RPBE": 0.69}, "reaction_energy_eV": {"HSE06": 1.71, "HISS": 1.85, "r²SCAN": 1.71, "RPBE": 1.58}, "agreement_of_the_functionals": {"spread_of_the_barrier": "0.42 eV, or 17% of HSE06's barrier", "all_give_the_reaction_energy_one_sign": true}, "paths": {"HSE06": {"distance_along_it_angstrom": [0.0, 0.43, 0.97, 1.48, 1.94, 2.41, 2.93], "uncorrected_energy_eV": [0.0, 0.08, 0.59, 1.76, 2.49, 1.83, 1.71], "lengths_angstrom": {"N135–Ga144": [1.97, 1.98, 2.12, 2.49, 2.59, 2.76, 2.94], "N135–H286": [2.85, 2.65, 2.29, 1.94, 1.46, 1.05, 1.02], "Ga144–H286": [1.54, 1.54, 1.52, 1.5, 1.59, 1.87, 1.93]}}, "r²SCAN": {"distance_along_it_angstrom": [0.0, 0.45, 0.97, 1.44, 1.91, 2.34, 2.84], "uncorrected_energy_eV": [0.0, 0.09, 0.6, 1.66, 2.37, 1.84, 1.71], "lengths_angstrom": {"N135–Ga144": [1.97, 1.98, 2.13, 2.47, 2.6, 2.72, 2.92], "N135–H286": [2.84, 2.64, 2.28, 1.95, 1.47, 1.06, 1.03], "Ga144–H286": [1.53, 1.54, 1.52, 1.5, 1.59, 1.83, 1.9]}}}, "hydrogen's_vibrations_in_r²SCAN": {"moving_atoms_with_all_others_held": ["H286"], "harmonic_modes_per_cm": {"start": [564, 621, 2109], "top": ["1177i", 793, 1778], "end": [684, 837, 3145]}, "zero_point_energy_to_add_eV": {"barrier": {"H": -0.045, "D": -0.032}, "reverse_barrier": {"H": -0.13, "D": -0.092}, "reaction_energy": {"H": 0.085, "D": 0.06}}}, "rates": {"about": "Estimates as (kT/h) exp(−barrier/kT), with any zero-point term above, and with no entropy or tunnelling. They are for atoms that already lie as at that end, so the supply of a reactant isn't in them. A barrier under 0.15 eV has none, nor has a path with no top between its ends, or an end that is held or that lies over a dip. The isotope ratio is from the harmonic partition functions of the modes above. An error of 0.1 eV is a factor of 18 at 125 °C, and of 6 at 400 °C.", "forward at 125 °C": {"log10_per_second": {"HSE06": -17.9, "HISS": -20.6, "r²SCAN": -16.5, "RPBE": -15.2}, "spread_in_decades": 5.4, "rate_over_that_with_D_for_every_moving_H": 1.7}, "forward at 400 °C": {"log10_per_second": {"HSE06": -5.1, "HISS": -6.7, "r²SCAN": -4.3, "RPBE": -3.5}, "spread_in_decades": 3.2, "rate_over_that_with_D_for_every_moving_H": 1.6}, "reverse at 125 °C": {"log10_per_second": {"HSE06": 4.8, "HISS": 3.9, "r²SCAN": 6.2, "RPBE": 5.8}, "spread_in_decades": 2.3, "rate_over_that_with_D_for_every_moving_H": 3.3}, "reverse at 400 °C": {"log10_per_second": {"HSE06": 8.4, "HISS": 7.8, "r²SCAN": 9.2, "RPBE": 9.0}, "spread_in_decades": 1.4, "rate_over_that_with_D_for_every_moving_H": 2.2}}, "electrons_in_HSE06": {"gap of Al₀.₂₅Ga₀.₇₅N, eV": 3.71, "start": {"iao_charges": {"H286": -0.13, "Ga144": 0.67, "N135": -0.85}}, "top": {"iao_charges": {"H286": 0.11, "Ga144": 0.48, "N135": -0.87}, "localised orbitals over the valence edge of Al₀.₂₅Ga₀.₇₅N": [{"eV": 1.68, "spin": "both", "filling": 1.0, "largest_shares": {"N135": 0.25, "Ga144": 0.22, "H286": 0.18, "N130": 0.06}}, {"eV": 5.05, "spin": "both", "filling": 0.0, "largest_shares": {"Ga144": 0.18, "H286": 0.08, "N135": 0.06, "O160": 0.06}}]}, "end": {"iao_charges": {"H286": 0.24, "Ga144": 0.35, "N135": -0.81}, "localised orbitals over the valence edge of Al₀.₂₅Ga₀.₇₅N": [{"eV": 1.58, "spin": "both", "filling": 1.0, "largest_shares": {"Ga144": 0.4, "N130": 0.12, "N126": 0.11, "H286": 0.06}}, {"eV": 5.02, "spin": "both", "filling": 0.0, "largest_shares": {"Ga144": 0.23, "H286": 0.13, "O160": 0.06, "N135": 0.05}}]}}, "ends_in_HSE06": {"start": [{"atom": "H286", "bonds_angstrom": {"Ga144": 1.54}}, {"atom": "Ga144", "bonds_angstrom": {"H286": 1.54, "N135": 1.971, "N126": 1.975, "N130": 1.982}, "bond_angles_degrees": [107.3, 107.7, 109.1, 109.6, 110.0, 113.1]}, {"atom": "N135", "bonds_angstrom": {"Ga150": 1.918, "Ga120": 1.948, "Ga136": 1.952, "Ga144": 1.971}, "bond_angles_degrees": [106.6, 107.4, 107.6, 109.9, 112.4, 112.7]}], "end": [{"atom": "H286", "bonds_angstrom": {"N135": 1.017, "Ga144": 1.932}, "bond_angles_degrees": [172.3]}, {"atom": "Ga144", "bonds_angstrom": {"H286": 1.932, "N126": 2.021, "N130": 2.156}, "bond_angles_degrees": [83.6, 95.7, 103.7]}, {"atom": "N135", "bonds_angstrom": {"H286": 1.017, "Ga150": 1.914, "Ga136": 1.94, "Ga120": 1.954}, "bond_angles_degrees": [98.8, 102.6, 108.0, 111.0, 114.8, 119.1]}]}, "near_atoms_in_HSE06_angstrom": {"start": {"H286": [-0.87, 0.83, 0.99], "N135": [0.47, -0.48, -1.16], "Ga144": [-0.91, 0.8, -0.55], "Ga136": [2.23, -0.08, -0.43], "Ga150": [0.0, -2.26, -0.61], "O165": [0.33, -2.41, 1.21], "N130": [-0.41, 2.58, -1.27], "N126": [-2.73, 0.31, -1.14], "Ga120": [0.45, -0.48, -3.11], "O272": [-0.49, 1.38, 3.01], "Al148": [1.27, 3.04, -0.57], "N121": [2.59, 1.79, -1.11], "N132": [-1.81, -2.67, -1.24], "O163": [1.22, 3.08, 1.26], "Al199": [-0.43, 2.95, 2.14], "N99": [-0.9, 0.81, -3.72], "N125": [3.58, -1.32, -1.11], "O160": [-1.85, 3.47, 1.14], "N134": [1.32, -3.6, -1.16], "Ga111": [-2.69, 0.3, -3.11], "N91": [2.23, 0.06, -3.69], "Ga145": [-1.78, 3.82, -0.69], "N105": [0.01, -2.27, -3.78], "Ga140": [-4.06, 1.62, -0.58], "Al271": [-2.14, 1.19, 3.83]}, "top, those over 0.1 Å from the start": {"H286": [0.0, 0.0, 0.0], "N135": [0.64, -0.62, -1.16], "Ga144": [-1.16, 1.05, -0.31], "O272": [-0.52, 1.35, 2.91]}, "end, those over 0.1 Å from the start": {"H286": [0.07, 0.0, -0.78], "N135": [0.69, -0.66, -1.23], "Ga144": [-1.31, 1.1, 0.01], "Ga136": [2.36, -0.09, -0.42], "N126": [-2.82, 0.36, -1.11], "Ga140": [-4.16, 1.67, -0.59]}}, "other_routes_in_r²SCAN": ["Its top lies 0.04 eV over the given one's."], "run_times": ["r²SCAN relaxation in our DFT code (285 atoms): 55 s on 16 vCPUs (AMD EPYC).", "r²SCAN single point with a search for lower states in our DFT code, 4 runs (285 atoms): 111 to 411 s each on 16 vCPUs (AMD EPYC, Intel Xeon).", "sketches of the reaction's routes from a model of springs: 4 s on 2 vCPUs (AMD EPYC).", "searches for saddles and their ends with a learned potential, and not DFT (285 atoms): 20 s on one shared H100.", "r²SCAN single point in our DFT code, 2 runs (285 atoms): 60 to 98 s each on 16 vCPUs (AMD EPYC, AMD EPYC 9755).", "r²SCAN relaxation of a reaction's end in our DFT code, 4 runs (285 atoms): 93 to 129 s each on 16 vCPUs (Intel Xeon).", "r²SCAN elastic band in our DFT code, 2 runs (285 atoms): 1,244 to 1,906 s each on 16 vCPUs (Intel Xeon).", "HSE06 relaxation in our DFT code (285 atoms): 322 s on 16 vCPUs (AMD EPYC).", "HSE06 single point with a search for lower states in our DFT code (285 atoms): 36 s on one H200.", "HSE06 relaxation of a reaction's end in our DFT code, 2 runs (285 atoms): 249 to 354 s each on 16 vCPUs (AMD EPYC, Intel Xeon).", "HSE06 elastic band in our DFT code (285 atoms): 80 s on one H100.", "HSE06 single point with a search for lower states in our DFT code, 3 runs (285 atoms): 861 to 1,542 s each on 32 vCPUs (AMD EPYC, Intel Xeon).", "HISS single point with a search for lower states in our DFT code, 3 runs (285 atoms): 926 to 1,153 s each on 32 vCPUs (Intel Xeon).", "HISS single point with a search for lower states in our DFT code (285 atoms): 59 s on one H200.", "RPBE single point with a search for lower states in our DFT code, 4 runs (285 atoms): 128 to 232 s each on 16 vCPUs (AMD EPYC, AMD EPYC 9755, Intel Xeon, Intel Xeon 6975P-C).", "r²SCAN displacements of hydrogen in our DFT code, 3 runs (285 atoms): 322 to 494 s each on 16 vCPUs (AMD EPYC 9755, Intel Xeon)."]}